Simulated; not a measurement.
{"formula": "Mn2P3", "space_group": "C2/m", "property": "Bader charges", "method": {"name": "r²SCAN, with Bader's analysis of the density", "program": "our DFT code", "known_error": "In our tests on over 100 crystals, our DFT code's and VASP's mean charges of an element differed by 0.01 e in the median, and by about 0.3 e at most, in perchlorates, where our DFT code's match a calculation with all the electrons."}, "notes": ["Sites are numbered by element in the order of the structure's list, and are given only where an element's atoms differ by 0.05 e or more.", "A Bader charge is not an oxidation state: in a salt it's usually smaller, and in an alloy it also counts how the atoms share the space.", "Our own script averages the atoms' charges, and gives any maximum of the density on a bond between two like atoms of a non-metal or metalloid to those atoms.", "Electrons between the atoms, as in an electride, count as an atom's unless the density has a maximum there.", "The remaining notes are on the crystal's structure and ground state.", "r²SCAN can give a metal moments that are too large, or that the real one lacks, and can choose the wrong order."], "values": {"mean_charges_e": {"Mn": 0.74, "P": -0.5}, "charges_of_unlike_sites_e": {"Mn1": 0.77, "Mn2": 0.71, "P1": -0.53, "P2": -0.51, "P3": -0.45}, "mean_basin_volumes_Å3": {"Mn": 9.6, "P": 16.2}}, "structure": {"cell": {"a": 11.453, "b": 3.336, "c": 8.407, "beta": 122.47}, "sites": [["Mn", "4i", 0.1399, 0, 0.3583], ["Mn", "4i", 0.2462, 0, 0.1331], ["P", "4i", 0.0992, 0, 0.8197], ["P", "4i", 0.3813, 0, 0.4642], ["P", "4i", 0.396, 0, 0.8681]], "relaxed_in": "r²SCAN", "starting_structure": "a calculated one from the Alexandria database"}, "ground_state": {"method": "r²SCAN", "program": "our DFT code", "energy_above_hull_meV_per_atom": 66, "magnetic_order": "antiferromagnetic"}, "run_times": {"this_property": ["Our DFT code, r²SCAN single point with Bader charges (10 atoms, 735 k-points, spin-polarised): 78 s on 16 vCPUs (AMD EPYC)."]}}